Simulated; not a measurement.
{"material": "Hf0.5Zr0.5O2 with La on 6.25% of the cation sites and compensating vacancies on 1.56% of the O sites, as a (001) film at -2% biaxial strain", "series": ["Hf0.5Zr0.5O2 with 2 X on cation sites and 1 anion vacancy, in a cell of 32 formula units, as a (001) film at -2% strain: the element X changes", "Hf0.5Zr0.5O2 with 2 La on cation sites and 1 anion vacancy, in a cell of 32 formula units, as a (001) film: the strain changes", "Fluorite oxides with 2 La on cation sites and 1 anion vacancy, in a cell of 32 formula units, as a (001) film at -2% strain: the host changes", "Hf0.5Zr0.5O2 with 2n La on cation sites and n anion vacancies, in a cell of 32 formula units, as a (001) film at -2% strain: the number n changes"], "method": "Plane-wave PAW DFT in our DFT code, with static nuclei, in a neutral periodic cell of 32 formula units, Hf15Zr15La2O63. Structures were searched with the learned potential PET-MAD, which also proposed the steps, and relaxed on r²SCAN+rVV10's forces at the k-point (¼, ¼, ¼). Values in r²SCAN, PBEsol and LDA are each relaxed again in that functional, on its own lattice, and HSE06's are single points on the r²SCAN+rVV10 structures. Energies, gaps and charges are taken on four k-points that include Γ, after a search for lower electronic states, which also tries spin in the main method, and in the others if the gap is narrow. A gap is between the last filled and the first empty level there, a defect's included. The smooth cutoff is centred at 570 eV, or 510 eV in HSE06. The film is a bulk cell with no surfaces, whose plane is held at this strain from the same composition's stress-free polar phase (positive is tensile). It can stretch and shear out of that plane. The polar phase's long axis is a, its polar and spacer layers alternate along b, and its polar axis is c. Space groups are those of the pure oxides. Each phase was tested for a plateau by relaxing its atoms further, towards 0.001 eV/Å, and then its cell if they moved, and any fall of over 0.5 meV per formula unit was kept. The cations are in one fixed quasi-random arrangement. Coordinations are Hoppe's effective ones, with their weighted bond lengths. PET-MAD tried each compensating vacancy or guest anion on each site in turn, separately in each stress-free phase. The search for the tetragonal phase leans against forms in which Hf and Zr lose their eighth bond, and of two searches for a sevenfold phase, one that keeps it whole is preferred to one that half collapses. Each rival phase is clamped to the same plane, in the lowest of the orientations that fit it best. The polar phase has the film's named orientation, and is listed again in its own lowest one, which is the fair match for its rivals. Lattices are in the first one's axes. The orientations that are tried follow the pure phase's shape and symmetry, so with dopants or vacancies an untried one can lie lower. The other methods keep the main one's orientations, which needn't be their lowest, as the functionals differ in how far they favour a denser one. A phase that wasn't found may last in an orientation that fits less well. Two cells' levels are lined up by the mean electrostatic potential at their O atoms. There is no vibrational, surface or interface energy.", "known_errors": ["The checks against measurements give mean differences, for r²SCAN+rVV10 unless another method is named. Our marks were set beforehand. A value's is in brackets, and changes between compositions or stresses have to be within 50% of their size, with 80% going the right way.", "The polar phase's lattice constants, against measured ones of HfO2 with Ce, Y or Zr and of ZrO2: 0.6% off on 16 values (mark 1%). This met our marks.", "The HSE06 gap, against a film of Hf0.5Zr0.5O2: 6% too high on 1 value (mark 10%). This met our marks.", "The tetragonal phase's energy over the monoclinic's at 0 K, against the heats of that change in hot HfO2 and ZrO2: 28% too high on 2 values (mark 30%); the change is 98% off. This missed our marks.", "Whether the dopants with which one lab found a high remanent polarisation (Y, La, Sr, Ba, Nd, Sm and Er) favour polar over monoclinic HfO2, at 6.25%, more than those with a low one (Al, Ga, In, Mg, Co and Ni): 42 of 42 pairs go the right way. This met our marks. The order within either group wasn't tested.", "Which way HfO2's phases move with more Y, Sr, Ba, Mg or Ce, against experiment: 5 of 6 go the right way. This met our marks. The wrong one is Mg's.", "Other dopants weren't checked, nor the effects of vacancies or strain.", "VASP's r²SCAN+rVV10 differs by 6% on 23 energies (of 36 meV per formula unit on average).", "In undoped crystals, on 33 energies (of 47 meV per formula unit on average), the differences from the RPA are 6% for r²SCAN+rVV10, 33% for r²SCAN, 13% for PBEsol, 35% for LDA and 50% for HSE06.", "A doped cell's stress-free phases are searched twice, the second time harder. So a lower form may remain.", "Another quasi-random arrangement of the dopants changed 84 energies between phases by 24% on average, and 28 meV per formula unit at most."], "energy_over_the_polar_phase_meV_per_formula_unit": {"monoclinic (P2₁/c)": {"r²SCAN+rVV10": -3.4, "r²SCAN": -16.5, "PBEsol": -17.3, "LDA": -5.1, "HSE06": -22.3, "methods_agree_on_the_sign": "yes"}, "antipolar orthorhombic (Pbca)": {"r²SCAN+rVV10": -37.9, "r²SCAN": -33.1, "PBEsol": -34.6, "LDA": -38.1, "HSE06": -36.1, "methods_agree_on_the_sign": "yes"}, "tetragonal (P4₂/nmc)": {"r²SCAN+rVV10": 18.8, "r²SCAN": 22.6, "PBEsol": 14.3, "LDA": -0.2, "HSE06": 16.1, "methods_agree_on_the_sign": "too close to tell"}, "best-oriented polar": {"r²SCAN+rVV10": -22.8, "r²SCAN": -21.7, "PBEsol": -22.2, "LDA": -23.5, "HSE06": -26.9, "methods_agree_on_the_sign": "yes"}}, "lowest_of_these": {"r²SCAN+rVV10": "antipolar", "r²SCAN": "antipolar", "PBEsol": "antipolar", "LDA": "antipolar", "HSE06": "antipolar"}, "changes": {"from": "Hf0.5Zr0.5O2 with La on 6.25% of the cation sites and compensating vacancies on 1.56% of the O sites, as a (001) film at 0% biaxial strain", "the monoclinic (P2₁/c) phase's energy over that of the polar phase in the film's named orientation, in meV per formula unit": {"r²SCAN+rVV10": 4.9, "r²SCAN": 3.8, "PBEsol": 6.1, "LDA": 7.5, "HSE06": 4.8, "methods_agree_on_the_sign": "yes"}, "the antipolar orthorhombic (Pbca) phase's energy over that of the polar phase in the film's named orientation, in meV per formula unit": {"r²SCAN+rVV10": -29.3, "r²SCAN": -28.4, "PBEsol": -28.4, "LDA": -29.7, "HSE06": -33.1, "methods_agree_on_the_sign": "yes"}, "the best-oriented polar phase's energy over that of the polar phase in the film's named orientation, in meV per formula unit": {"r²SCAN+rVV10": -22.8, "r²SCAN": -21.7, "PBEsol": -22.2, "LDA": -23.5, "HSE06": -26.9, "methods_agree_on_the_sign": "yes"}, "the polar phase's gap, in eV": {"r²SCAN+rVV10": 0.14, "r²SCAN": 0.1, "PBEsol": 0.07, "LDA": 0.07, "HSE06": 0.15, "methods_agree_on_the_sign": "yes"}, "the polar phase's last filled and first empty levels, in eV": {"HSE06": [0.05, 0.19]}}, "phases": {"polar orthorhombic (Pca2₁)": {"search": "PET-MAD relaxed 17 starts, of which 17 kept this phase, and r²SCAN+rVV10 refined 1.", "r²SCAN+rVV10": {"a_b_c_A": [5.176, 4.965, 5.18], "angles_deg": [89.7, 90.0, 90.0], "volume_per_cation_site_A3": 33.27, "by_element": {"La": {"coordination": 6.5, "bond_A": 2.386, "bader_charge_e": 2.13}, "Hf": {"coordination": 6.7, "bond_A": 2.118, "bader_charge_e": 2.72}, "Zr": {"coordination": 6.6, "bond_A": 2.126, "bader_charge_e": 2.68}, "O": {"coordination": 3.3, "bond_A": 2.125, "bader_charge_e": -1.35}}, "mean_anion_shifts_from_fluorite_A": {"tetragonal_along_a": 0.34, "polar_along_c": 0.297, "antipolar_along_c": 0.297}, "mean_stress_in_the_plane_GPa": -8.9, "rms_shift_from_the_pure_phase_A": 0.15}, "r²SCAN": {"a_b_c_A": [5.192, 4.976, 5.193], "angles_deg": [89.7, 90.0, 90.0]}, "PBEsol": {"a_b_c_A": [5.166, 4.959, 5.174], "angles_deg": [89.6, 90.0, 90.0]}, "LDA": {"a_b_c_A": [5.121, 4.922, 5.134], "angles_deg": [89.6, 90.0, 90.0]}, "gap_eV": {"r²SCAN+rVV10": 4.08, "r²SCAN": 4.08, "PBEsol": 3.54, "LDA": 3.52, "HSE06": 5.15}, "lowest_sites_found": [{"what": "anion vacancy", "bonded_sites": ["Hf", "La", "Zr"], "nearest_dopant_A": 2.0}]}, "monoclinic (P2₁/c)": {"search": "PET-MAD relaxed 18 starts, of which 18 kept this phase, and r²SCAN+rVV10 refined 2.", "r²SCAN+rVV10": {"a_b_c_A": [5.176, 4.965, 5.353], "angles_deg": [97.3, 90.1, 90.0], "volume_per_cation_site_A3": 34.1, "by_element": {"La": {"coordination": 5.9, "bond_A": 2.346, "bader_charge_e": 2.12}, "Hf": {"coordination": 6.6, "bond_A": 2.111, "bader_charge_e": 2.71}, "Zr": {"coordination": 6.5, "bond_A": 2.122, "bader_charge_e": 2.67}, "O": {"coordination": 3.3, "bond_A": 2.121, "bader_charge_e": -1.35}}, "mean_stress_in_the_plane_GPa": -9.0}, "r²SCAN": {"a_b_c_A": [5.192, 4.976, 5.392], "angles_deg": [97.6, 90.1, 90.0]}, "PBEsol": {"a_b_c_A": [5.166, 4.959, 5.367], "angles_deg": [97.7, 90.1, 90.0]}, "LDA": {"a_b_c_A": [5.121, 4.922, 5.311], "angles_deg": [97.7, 90.1, 90.0]}, "gap_eV": {"r²SCAN+rVV10": 4.04, "r²SCAN": 4.07, "PBEsol": 3.54, "LDA": 3.51, "HSE06": 5.1}, "last_filled_and_first_empty_levels'_shifts_from_the_polar_phase_eV": {"HSE06": [-0.02, -0.07]}, "lowest_sites_found": [{"what": "anion vacancy", "bonded_sites": ["Hf", "La", "Zr"], "nearest_dopant_A": 2.0}]}, "antipolar orthorhombic (Pbca)": {"search": "PET-MAD relaxed 18 starts, of which 18 kept this phase, and r²SCAN+rVV10 refined 1.", "r²SCAN+rVV10": {"a_b_c_A": [5.176, 4.965, 5.279], "angles_deg": [90.2, 90.2, 90.0], "volume_per_cation_site_A3": 33.91, "by_element": {"La": {"coordination": 6.5, "bond_A": 2.389, "bader_charge_e": 2.14}, "Hf": {"coordination": 6.7, "bond_A": 2.134, "bader_charge_e": 2.72}, "Zr": {"coordination": 6.6, "bond_A": 2.146, "bader_charge_e": 2.68}, "O": {"coordination": 3.3, "bond_A": 2.143, "bader_charge_e": -1.35}}, "mean_stress_in_the_plane_GPa": -0.1}, "r²SCAN": {"a_b_c_A": [5.192, 4.976, 5.29], "angles_deg": [90.2, 90.2, 90.0]}, "PBEsol": {"a_b_c_A": [5.166, 4.959, 5.272], "angles_deg": [90.2, 90.2, 90.0]}, "LDA": {"a_b_c_A": [5.121, 4.922, 5.231], "angles_deg": [90.2, 90.2, 90.0]}, "gap_eV": {"r²SCAN+rVV10": 4.1, "r²SCAN": 4.16, "PBEsol": 3.63, "LDA": 3.59, "HSE06": 5.17}, "last_filled_and_first_empty_levels'_shifts_from_the_polar_phase_eV": {"HSE06": [-0.07, -0.05]}, "lowest_sites_found": [{"what": "anion vacancy", "bonded_sites": ["Hf", "La", "Zr"], "nearest_dopant_A": 2.0}]}, "tetragonal (P4₂/nmc)": {"search": "PET-MAD relaxed 18 starts, of which 17 kept this phase, and r²SCAN+rVV10 refined 3.", "r²SCAN+rVV10": {"a_b_c_A": [5.176, 4.965, 5.157], "angles_deg": [89.5, 89.9, 90.0], "volume_per_cation_site_A3": 33.12, "by_element": {"La": {"coordination": 7.2, "bond_A": 2.404, "bader_charge_e": 2.14}, "Hf": {"coordination": 6.5, "bond_A": 2.119, "bader_charge_e": 2.73}, "Zr": {"coordination": 6.9, "bond_A": 2.151, "bader_charge_e": 2.69}, "O": {"coordination": 3.4, "bond_A": 2.144, "bader_charge_e": -1.36}}, "mean_stress_in_the_plane_GPa": -7.9, "rms_shift_from_the_pure_phase_A": 0.2, "share_of_Hf_and_Zr_with_eight_bonds_of_those_that_vacancies_allow": 0.88}, "r²SCAN": {"a_b_c_A": [5.192, 4.976, 5.17], "angles_deg": [89.5, 89.8, 90.0]}, "PBEsol": {"a_b_c_A": [5.166, 4.959, 5.146], "angles_deg": [89.5, 89.8, 90.0]}, "LDA": {"a_b_c_A": [5.121, 4.922, 5.101], "angles_deg": [89.4, 90.1, 90.0]}, "gap_eV": {"r²SCAN+rVV10": 4.33, "r²SCAN": 4.38, "PBEsol": 3.86, "LDA": 3.89, "HSE06": 5.48}, "last_filled_and_first_empty_levels'_shifts_from_the_polar_phase_eV": {"HSE06": [-0.02, 0.31]}, "lowest_sites_found": [{"what": "anion vacancy", "bonded_sites": ["Hf", "La", "Zr", "Zr"], "nearest_dopant_A": 2.1}]}, "best-oriented polar": {"search": "PET-MAD relaxed 18 starts, of which 18 kept this phase, and r²SCAN+rVV10 refined 1.", "r²SCAN+rVV10": {"a_b_c_A": [5.176, 4.965, 5.302], "angles_deg": [90.1, 90.0, 90.0], "volume_per_cation_site_A3": 34.06, "by_element": {"La": {"coordination": 6.5, "bond_A": 2.393, "bader_charge_e": 2.14}, "Hf": {"coordination": 6.7, "bond_A": 2.13, "bader_charge_e": 2.73}, "Zr": {"coordination": 6.5, "bond_A": 2.139, "bader_charge_e": 2.68}, "O": {"coordination": 3.3, "bond_A": 2.138, "bader_charge_e": -1.35}}, "mean_stress_in_the_plane_GPa": -1.0}, "r²SCAN": {"a_b_c_A": [5.192, 4.976, 5.318]}, "PBEsol": {"a_b_c_A": [5.166, 4.959, 5.293], "angles_deg": [90.1, 90.0, 90.0]}, "LDA": {"a_b_c_A": [5.121, 4.922, 5.247], "angles_deg": [90.1, 90.0, 90.0]}, "gap_eV": {"r²SCAN+rVV10": 4.02, "r²SCAN": 4.06, "PBEsol": 3.54, "LDA": 3.52, "HSE06": 5.09}, "last_filled_and_first_empty_levels'_shifts_from_the_polar_phase_eV": {"HSE06": [-0.06, -0.11]}}, "non-polar orthorhombic (Pbcn)": {"not_found": "It wasn't found without stress, so it wasn't tried as a film."}}, "r²SCAN+rVV10_structure_of_the_polar_phase": {"cell_A": [[10.351, 0.0, 0.0], [0.0, 9.93, 0.0], [-0.007, 0.046, 10.36]], "fractional_positions": {"La": "0.0092 0.9987 0.0100; 0.2487 0.4865 0.2485", "Hf": "0.0164 0.0116 0.4992; 0.9803 0.2415 0.7519; 0.0157 0.5140 0.5020; 0.9866 0.7394 0.2531; 0.2651 0.2402 0.5087; 0.2657 0.7438 0.4979; 0.5031 0.2360 0.2602; 0.4854 0.2403 0.7529; 0.5129 0.5121 0.9943; 0.5140 0.5137 0.4954; 0.4822 0.7471 0.2462; 0.7337 0.0097 0.7517; 0.7632 0.2448 0.0007; 0.7674 0.2423 0.5051; 0.7649 0.7359 0.9941", "Zr": "0.9787 0.2481 0.2562; 0.0121 0.5125 0.0025; 0.9808 0.7380 0.7452; 0.2381 0.0182 0.2588; 0.2321 0.0070 0.7440; 0.2627 0.2344 0.9842; 0.2329 0.5120 0.7443; 0.2657 0.7392 0.9941; 0.5154 0.0079 0.0024; 0.5171 0.0075 0.5031; 0.4832 0.7415 0.7472; 0.7408 0.0084 0.2505; 0.7303 0.5159 0.2497; 0.7301 0.5088 0.7464; 0.7654 0.7432 0.4994", "O": "0.1436 0.1695 0.1377; 0.1207 0.1588 0.3811; 0.1266 0.1495 0.6251; 0.1252 0.1560 0.8665; 0.0444 0.4233 0.1929; 0.1810 0.4142 0.4643; 0.0593 0.4178 0.6966; 0.1944 0.4213 0.9737; 0.1218 0.6684 0.1188; 0.1193 0.6500 0.3779; 0.1311 0.6492 0.6221; 0.1179 0.6391 0.8700; 0.0691 0.9220 0.2237; 0.1920 0.9244 0.4469; 0.0621 0.9122 0.6792; 0.1930 0.9043 0.9141; 0.3842 0.1408 0.1292; 0.3754 0.1126 0.3781; 0.3836 0.1082 0.6252; 0.3717 0.0972 0.8727; 0.4170 0.3534 0.4102; 0.3117 0.3338 0.6914; 0.4311 0.3411 0.9274; 0.3875 0.6198 0.1158; 0.3747 0.6186 0.3767; 0.3780 0.6024 0.6210; 0.3689 0.6025 0.8693; 0.3219 0.8592 0.1685; 0.4320 0.8482 0.4228; 0.3187 0.8390 0.6744; 0.4403 0.8375 0.9277; 0.6345 0.1468 0.1285; 0.6245 0.1461 0.3822; 0.6331 0.1475 0.6298; 0.6147 0.1470 0.8796; 0.5342 0.4142 0.1772; 0.6736 0.4072 0.4259; 0.5606 0.4090 0.6733; 0.6785 0.4113 0.9300; 0.6298 0.6474 0.1236; 0.6167 0.6505 0.3729; 0.6272 0.6455 0.6212; 0.6183 0.6470 0.8722; 0.5698 0.9160 0.1839; 0.6848 0.9118 0.4297; 0.5657 0.9125 0.6808; 0.6849 0.9140 0.9332; 0.8743 0.1215 0.1371; 0.8691 0.1066 0.3816; 0.8811 0.1035 0.6260; 0.8575 0.1160 0.8699; 0.7991 0.3460 0.1821; 0.9284 0.3448 0.4371; 0.8131 0.3392 0.6814; 0.9368 0.3365 0.9386; 0.8760 0.6089 0.1231; 0.8673 0.6062 0.3719; 0.8777 0.6023 0.6220; 0.8641 0.5929 0.8721; 0.8279 0.8491 0.1660; 0.9343 0.8388 0.4353; 0.8109 0.8389 0.6787; 0.9243 0.8216 0.9143"}}, "run_times": ["one phase's search with PET-MAD, and its r²SCAN+rVV10 relaxations in our DFT code, 10 runs (95 atoms): 592 to 3,458 s each on 4 vCPUs (AMD EPYC).", "tighter r²SCAN+rVV10 relaxations of the phases in our DFT code, 6 runs (95 atoms): 66 to 269 s each on 8 vCPUs (AMD EPYC, Intel Xeon).", "one phase's r²SCAN+rVV10 relaxations in our DFT code as a clamped film, with starts and steps from PET-MAD, 5 runs (95 atoms): 153 to 694 s each on 8 vCPUs (AMD EPYC, AMD EPYC 9755, Intel Xeon).", "r²SCAN+rVV10 single points in our DFT code, with a search for lower electronic states and Bader charges (95 atoms): 1,969 s on 8 vCPUs (AMD EPYC).", "the phases, bands and saddle relaxed again in r²SCAN, in our DFT code, with steps from PET-MAD (95 atoms): 2,090 s on 8 vCPUs (Intel Xeon).", "tighter r²SCAN relaxations of the phases in our DFT code (95 atoms): 441 s on 8 vCPUs (AMD EPYC).", "r²SCAN single points in our DFT code, with a search for lower electronic states (95 atoms): 690 s on 8 vCPUs (AMD EPYC).", "the phases, bands and saddle relaxed again in PBEsol, in our DFT code, with steps from PET-MAD (95 atoms): 4,751 s on 8 vCPUs (Intel Xeon).", "tighter PBEsol relaxations of the phases in our DFT code (95 atoms): 202 s on 8 vCPUs (Intel Xeon).", "PBEsol single points in our DFT code, with a search for lower electronic states (95 atoms): 188 s on 8 vCPUs (Intel Xeon).", "the phases, bands and saddle relaxed again in LDA, in our DFT code, with steps from PET-MAD (95 atoms): 4,249 s on 8 vCPUs (Intel Xeon).", "tighter LDA relaxations of the phases in our DFT code (95 atoms): 201 s on 8 vCPUs (AMD EPYC).", "LDA single points in our DFT code, with a search for lower electronic states (95 atoms): 517 s on 8 vCPUs (Intel Xeon).", "HSE06 single points in our DFT code, with a search for lower electronic states (95 atoms): 76 s on one H100."]}